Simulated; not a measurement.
{"formula": "K3Mo10O30", "space_group": "C2/m", "property": "the elastic constants, and the bulk, shear and Young's moduli, in a hybrid", "method": {"name": "small strains in a hybrid, starting from the crystal as relaxed in r²SCAN0", "program": "dft", "run_in": "r²SCAN0", "in_general": "The crystal is strained slightly along each independent direction, in the hybrid that relaxed it and its own magnetic order. Each cell's atoms are relaxed on a coarse k-mesh, and r²SCAN's change of stress on a fine one corrects for that, except in a magnetic or correlated insulator, or where a strain nearly closes r²SCAN's gap. The moduli are Hill's means at 0 K. The DFT code relaxes the crystal and each strained cell's atoms, and gives the stresses. Our own scripts combine them and fit the constants."}, "caution": "Some of these results are doubtful; see the notes after them.", "structure": {"cell": {"a": 18.449, "b": 7.481, "c": 9.973, "beta": 119.08}, "sites": [["K", "2a", 0, 0, 0], ["K", "4i", 0.3148, 0, 0.7748], ["Mo", "4i", 0.2749, 0, 0.3271], ["Mo", "8j", 0.0785, 0.2437, 0.4565], ["Mo", "8j", 0.1386, 0.2507, 0.8464], ["O", "4e", 0.25, 0.25, 0], ["O", "4i", 0.0779, 0, 0.4883], ["O", "4i", 0.1415, 0, 0.829], ["O", "4i", 0.183, 0, 0.1646], ["O", "4i", 0.2512, 0, 0.4706], ["O", "4i", 0.344, 0, 0.1877], ["O", "4i", 0.411, 0, 0.5067], ["O", "8j", 0.039, 0.256, 0.6465], ["O", "8j", 0.091, 0.2797, 0.9497], ["O", "8j", 0.0983, 0.2426, 0.3105], ["O", "8j", 0.1848, 0.2582, 0.6596]], "relaxed_in": "r²SCAN0", "starting_structure": "a measured one from the Crystallography Open Database"}, "values": {"bulk_modulus_in_GPa": null, "shear_modulus_in_GPa": null, "Young's_modulus_in_GPa": null}, "notes_on_the_results": {"notes": ["There are no reliable elastic constants in r²SCAN0. A strained cell lies 1.8 meV per atom lower than it would if its stress were linear in the strain, so the stresses give no reliable elastic constants. That can happen where a strain lets an open shell's orbitals or spins settle into another state, or where the crystal is near an instability.", "A linear fit to the stresses all the same gives, in GPa, C₁₁ = 50.4, C₁₂ = 24.8, C₁₃ = 36.1, C₂₂ = 260, C₂₃ = 28.9, C₃₃ = 126, C₄₄ = 41.4, C₅₅ = 38.6, C₆₆ = 18.3, C₁₅ = 15.8, C₂₅ = 0.9, C₃₅ = 41.2, C₄₆ = 5.4 (atoms relaxed under strains of about 1%, x along a and y in the plane of a and b). Hill's mean of those gives a bulk modulus of 52.5 GPa and a shear modulus of 34.4 GPa. These numbers may be far off, and don't count as results."]}, "run_times": {"this_calculation": ["r²SCAN0 relaxation in a fixed cell for the elastic constants, 9 runs (43 atoms, 12 k-points, spin-polarised): from 1.8 min (5 steps) to 8.0 min (16 steps) on 32 vCPUs, summing to 39 min."]}}